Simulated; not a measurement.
{"material": "amorphous SiO₂/largely crystalline HfO₂ with an oxide layer of 75% Ti and 25% Eu", "family": "dipole layers between amorphous silica and largely crystalline hafnia", "design": {"dopant": "Eu", "codopant": "Ti", "share": 75}, "added_cations_1e14_per_cm2": {"Eu": 1.81, "Ti": 5.44}, "method": "Learned potentials made this structure. NEP89 quenched the two films, and PET-MAD relaxed them, and then, with every mass set to 25 u, melted the middle of the stack at 5000 K, held it at 3200 K for 4.5 ps, cooled it to 1400 K in 9 ps and then to 100 K, and relaxed it. r²SCAN in VASP at 420 eV (PAW, Γ point, dipole correction) then relaxed it for up to 12 steps, towards 0.12 eV/Å. Atoms tagged 0 stayed where the potentials put them, and those tagged 2 moved as one body. A threshold shift is the vacuum step of a blank, which is the same stack with a layer of HfO₂, less this stack's. The learned potential is poor for open 4f shells, so it melted Y in place of Eu, and only the DFT relaxation tells the two apart. There Eu is trivalent, with its 4f electrons held in the core, so their levels are left out of the gap. Our DFT code has no PAW file of Eu, Gd or Yb with 4f in the core, so VASP calculated these cells. The undoped ones are our DFT code's.", "check_against_measurements": "This method missed its check: for six elements, differences between mean shifts were 0.32 V off, where 0.25 was allowed and predicting no change gives 0.44. That supports a large change's direction, and not its size. The other quantities are unchecked. No measured shift was compared for Eu. Measured with Ti alone, in other stacks: about +0.25 V for 1 nm of its oxide (Maeng et al., Applied Physics Letters 96, 082905, 2010).", "limits": "There is no silicon channel, gate metal or fixed charge, and the layer was put at the interface by hand. The potentials have no explicit long-range electrostatics. PET-MAD's energies favour large dipoles more than r²SCAN's do, so it probably exaggerates differences between layers. The slab's free faces can set its gap. The melt's height is fixed by an assumed volume for each oxide, which the added thickness mostly repeats.", "note": "This is one small glass. Its step scatters from glass to glass by 0.6 to 1.2 V, depending on the layer, so only the mean of many is a prediction. A state's shares are of its weight inside VASP's PAW spheres, and another division would give other shares.", "zero_of_the_shifts": "The blank only adds HfO₂ to HfO₂, which should shift nothing, yet its vacuum step lies 0.26 ± 0.05 V from that of the stack with no layer, for an unknown cause. So the zero of these shifts is unsure by about that much, and those from the blank were mostly more negative than the measured ones. This layer's mean shift is negative from the blank and positive from the stack with no layer, so the calculation doesn't show which way it moves a threshold.", "threshold_shift_of_all_cells_V": {"mean": -0.197, "standard_error": 0.057, "cells": 125, "mean_from_the_stack_with_no_layer": 0.061}, "r2SCAN": {"vacuum_step_hafnia_less_silica_eV": -1.865, "slab_gap_eV": 3.124, "highest_filled_state_shares": {"Si": 0.0, "O": 0.95, "Hf": 0.01, "Eu": 0.03, "Ti": 0.01}, "lowest_empty_state_shares": {"Si": 0.01, "O": 0.07, "Hf": 0.03, "Eu": 0.01, "Ti": 0.89}, "threshold_shift_V": 1.014, "largest_force_left_eV_per_angstrom": 0.116, "dopants": {"Eu": {"effective_coordination_number": 4.76, "oxygen_bond_angstrom": 2.277, "share_of_its_oxygens_on_Si": 0.5, "share_of_its_oxygens_on_Hf": 0.4}, "Ti": {"effective_coordination_number": 4.49, "oxygen_bond_angstrom": 1.879, "share_of_its_oxygens_on_Si": 0.58, "share_of_its_oxygens_on_Hf": 0.35}}, "Si_O_Si_bridges": 41, "oxygens_on_one_Si": 15, "O_O_bonds": 0}, "structure_from_the_learned_potentials": {"cell_angstrom": [10.5, 10.5, 29.0], "elements": "Si O Si O O O O O O Si O O O O Si Si O Si O Si O O O O Si O Si Si O O Si O O Si Si Si O O O Si O Si O O O Si Si Si Si O O O O O O O O O O O Si Si O O Si O O Si O O O O O O O Hf Hf O O Hf O O O Hf O O Hf O Hf O O Hf O Hf O O Hf Hf O O Hf O O Hf O O O O Hf Hf Hf O O O O O Hf O Hf O O O O O O O O Hf Hf O O O Hf Hf Hf O O O O O O Hf Hf O O O Eu Ti O O Ti O O Ti O O O Ti Ti O O Ti O O Eu O O", "tags": "00010100001101010001111001111001111101100101001000011001000111011110001111212111112121212121211111221211212122221112212222211211122122121222122211111111111111111111111", "positions_angstrom": [[9.522, 5.212, 6.387], [1.116, 10.161, 7.597], [8.882, 2.516, 6.38], [3.335, 5.991, 14.483], [2.77, 6.05, 5.554], [8.588, 2.186, 12.926], [8.828, 3.955, 5.603], [6.67, 3.954, 8.953], [2.35, 8.626, 5.672], [1.227, 9.735, 6.008], [0.398, 0.05, 11.115], [8.887, 5.301, 12.512], [7.623, 1.512, 6.113], [4.332, 8.122, 10.142], [9.323, 7.994, 6.326], [3.522, 4.441, 9.067], [2.025, 3.406, 5.292], [4.542, 7.228, 8.837], [2.175, 1.933, 7.342], [2.849, 2.067, 13.231], [8.213, 0.463, 10.98], [0.989, 2.07, 9.498], [2.551, 2.399, 11.666], [5.944, 7.46, 8.019], [6.15, 8.318, 6.639], [0.803, 3.194, 15.39], [9.356, 8.813, 14.446], [10.144, 7.763, 9.445], [2.559, 0.057, 9.579], [8.635, 5.38, 7.754], [1.447, 2.0, 5.885], [4.804, 9.629, 12.169], [6.202, 2.443, 10.964], [5.512, 8.753, 11.053], [9.778, 5.045, 11.166], [1.521, 3.112, 10.644], [1.71, 0.561, 5.164], [4.252, 3.045, 9.326], [6.407, 7.61, 11.818], [3.375, 7.465, 6.122], [9.518, 6.581, 5.544], [8.143, 0.686, 12.609], [7.717, 8.217, 6.219], [4.471, 5.704, 9.371], [3.365, 7.484, 7.748], [2.111, 4.739, 6.268], [1.68, 9.632, 10.594], [8.258, 4.146, 8.729], [6.875, 0.624, 7.279], [3.033, 4.495, 7.563], [9.944, 7.774, 7.832], [6.772, 0.365, 13.4], [0.376, 3.907, 11.496], [5.924, 9.937, 6.731], [8.842, 2.826, 7.978], [8.934, 8.682, 9.981], [4.935, 7.755, 5.667], [0.576, 4.932, 6.766], [10.242, 9.147, 5.638], [1.105, 8.348, 9.802], [7.962, 9.953, 9.741], [5.811, 2.657, 9.437], [5.98, 1.523, 8.271], [10.134, 6.345, 10.274], [6.663, 7.41, 13.416], [8.693, 4.227, 10.274], [6.423, 9.505, 9.955], [1.67, 0.915, 8.495], [10.326, 1.927, 6.008], [8.086, 10.448, 8.124], [2.22, 4.425, 9.996], [2.19, 9.306, 12.104], [5.542, 2.69, 17.976], [10.335, 6.841, 18.031], [1.432, 4.678, 23.831], [1.096, 10.478, 18.404], [8.437, 6.123, 22.301], [9.83, 9.308, 18.562], [8.564, 6.66, 20.188], [10.366, 7.756, 19.788], [10.254, 1.452, 17.896], [1.384, 1.327, 20.097], [6.68, 2.287, 21.825], [9.778, 2.417, 19.703], [1.425, 2.234, 23.768], [7.904, 2.287, 16.342], [3.18, 3.53, 23.407], [1.413, 6.335, 20.106], [6.682, 3.537, 23.412], [4.099, 1.18, 13.616], [4.935, 9.928, 23.828], [3.355, 2.153, 19.679], [10.178, 7.53, 21.81], [3.276, 7.68, 19.635], [8.338, 1.086, 20.158], [1.604, 8.956, 19.773], [3.918, 9.952, 16.951], [6.02, 2.422, 16.012], [6.685, 10.257, 22.014], [8.437, 9.935, 23.825], [6.579, 2.411, 19.752], [3.185, 5.001, 22.016], [1.574, 5.639, 16.296], [6.794, 7.062, 19.43], [10.181, 10.256, 22.004], [5.852, 3.316, 14.162], [3.179, 2.28, 21.82], [6.492, 5.525, 18.345], [4.935, 0.872, 22.305], [10.184, 8.784, 23.394], [1.432, 0.868, 22.293], [10.173, 2.284, 21.814], [2.704, 3.797, 18.667], [10.368, 3.942, 18.246], [7.51, 8.055, 17.859], [8.433, 2.242, 23.777], [4.935, 6.119, 22.304], [8.189, 3.556, 19.639], [3.186, 8.782, 23.398], [6.695, 7.535, 21.819], [3.188, 7.528, 21.815], [3.186, 10.253, 22.007], [4.929, 4.68, 23.836], [4.974, 1.031, 20.191], [4.9, 6.488, 20.167], [1.434, 7.487, 23.763], [2.959, 0.901, 18.044], [1.338, 5.324, 18.231], [9.711, 3.057, 16.531], [8.444, 7.491, 23.776], [6.684, 5.008, 22.022], [3.238, 6.303, 18.182], [8.432, 0.876, 22.299], [1.434, 6.114, 22.297], [4.689, 4.756, 18.409], [4.927, 2.237, 23.781], [9.79, 7.356, 15.525], [4.94, 7.488, 23.774], [8.434, 4.685, 23.832], [10.183, 5.002, 22.011], [4.459, 8.794, 18.503], [6.69, 8.785, 23.404], [10.18, 3.531, 23.403], [1.435, 9.928, 23.818], [4.869, 4.419, 16.278], [8.325, 7.643, 13.69], [7.19, 3.645, 12.41], [0.785, 10.299, 12.875], [8.955, 4.673, 15.43], [4.915, 3.66, 20.112], [1.744, 4.621, 14.774], [6.262, 5.849, 13.753], [3.634, 9.218, 15.109], [4.774, 4.858, 14.533], [3.122, 3.544, 13.966], [5.313, 0.578, 16.007], [8.878, 9.553, 15.82], [9.405, 5.919, 14.308], [5.122, 10.138, 13.876], [1.51, 1.233, 13.691], [1.884, 9.244, 17.006], [9.111, 8.275, 17.148], [0.49, 8.808, 14.07], [0.656, 5.716, 13.815], [2.032, 7.744, 15.238], [9.245, 10.103, 13.273], [5.946, 8.452, 14.354]]}, "structure_after_r2SCAN": {"cell_angstrom": [10.5, 10.5, 29.0], "elements": "Si O Si O O O O O O Si O O O O Si Si O Si O Si O O O O Si O Si Si O O Si O O Si Si Si O O O Si O Si O O O Si Si Si Si O O O O O O O O O O O Si Si O O Si O O Si O O O O O O O Hf Hf O O Hf O O O Hf O O Hf O Hf O O Hf O Hf O O Hf Hf O O Hf O O Hf O O O O Hf Hf Hf O O O O O Hf O Hf O O O O O O O O Hf Hf O O O Hf Hf Hf O O O O O O Hf Hf O O O Eu Ti O O Ti O O Ti O O O Ti Ti O O Ti O O Eu O O", "tags": "00010100001101010001111001111001111101100101001000011001000111011110001111212111112121212121211111221211212122221112212222211211122122121222122211111111111111111111111", "positions_angstrom": [[9.522, 5.212, 6.387], [1.116, 10.161, 7.597], [8.882, 2.516, 6.38], [3.397, 6.035, 14.394], [2.77, 6.05, 5.554], [8.658, 2.225, 12.877], [8.828, 3.955, 5.603], [6.67, 3.954, 8.953], [2.35, 8.626, 5.672], [1.227, 9.735, 6.008], [0.453, 0.052, 11.072], [8.952, 5.357, 12.484], [7.623, 1.512, 6.113], [4.339, 8.152, 10.129], [9.323, 7.994, 6.326], [3.527, 4.444, 9.062], [2.025, 3.406, 5.292], [4.542, 7.228, 8.837], [2.175, 1.933, 7.342], [2.895, 2.087, 13.214], [8.249, 0.488, 10.947], [0.99, 2.069, 9.497], [2.573, 2.384, 11.648], [5.944, 7.46, 8.019], [6.15, 8.318, 6.639], [0.869, 3.267, 15.361], [9.395, 8.861, 14.387], [10.182, 7.776, 9.435], [2.605, 0.069, 9.553], [8.635, 5.38, 7.754], [1.447, 2.0, 5.885], [4.859, 9.67, 12.156], [6.213, 2.406, 10.948], [5.532, 8.784, 11.024], [9.828, 5.061, 11.142], [1.536, 3.108, 10.637], [1.71, 0.561, 5.164], [4.258, 3.052, 9.325], [6.43, 7.625, 11.761], [3.375, 7.465, 6.122], [9.518, 6.581, 5.544], [8.198, 0.728, 12.568], [7.717, 8.217, 6.219], [4.469, 5.711, 9.388], [3.365, 7.484, 7.748], [2.111, 4.739, 6.268], [1.745, 9.629, 10.572], [8.258, 4.146, 8.729], [6.875, 0.624, 7.279], [3.033, 4.495, 7.563], [9.944, 7.774, 7.832], [6.845, 0.419, 13.388], [0.398, 3.903, 11.499], [5.924, 9.937, 6.731], [8.842, 2.826, 7.978], [8.978, 8.697, 9.987], [4.935, 7.755, 5.667], [0.576, 4.932, 6.766], [10.242, 9.147, 5.638], [1.153, 8.348, 9.789], [7.996, 9.958, 9.728], [5.81, 2.648, 9.431], [5.98, 1.523, 8.271], [10.185, 6.35, 10.245], [6.729, 7.44, 13.349], [8.73, 4.244, 10.26], [6.455, 9.52, 9.934], [1.67, 0.915, 8.495], [10.326, 1.927, 6.008], [8.086, 10.448, 8.124], [2.228, 4.427, 9.998], [2.254, 9.33, 12.091], [5.625, 2.862, 17.935], [10.416, 6.998, 17.973], [1.471, 4.904, 23.773], [1.183, 10.629, 18.38], [8.476, 6.349, 22.243], [9.912, 9.462, 18.509], [8.584, 6.895, 20.129], [10.417, 7.913, 19.725], [10.326, 1.589, 17.871], [1.433, 1.51, 20.058], [6.719, 2.513, 21.767], [9.837, 2.577, 19.646], [1.464, 2.461, 23.71], [7.987, 2.395, 16.322], [3.22, 3.756, 23.349], [1.461, 6.51, 20.058], [6.721, 3.763, 23.354], [4.146, 1.208, 13.616], [4.974, 10.155, 23.77], [3.41, 2.345, 19.631], [10.218, 7.756, 21.752], [3.323, 7.841, 19.59], [8.386, 1.278, 20.119], [1.657, 9.122, 19.735], [4.007, 10.093, 16.963], [6.106, 2.517, 16.0], [6.724, 10.483, 21.956], [8.477, 10.161, 23.768], [6.64, 2.597, 19.702], [3.224, 5.227, 21.958], [1.659, 5.726, 16.253], [6.8, 7.291, 19.381], [10.221, 10.482, 21.946], [5.896, 3.345, 14.152], [3.219, 2.506, 21.762], [6.498, 5.77, 18.28], [4.974, 1.098, 22.248], [10.224, 9.01, 23.336], [1.472, 1.095, 22.235], [10.213, 2.51, 21.756], [2.773, 3.966, 18.605], [10.458, 4.084, 18.202], [7.543, 8.278, 17.831], [8.472, 2.468, 23.719], [4.974, 6.346, 22.246], [8.252, 3.718, 19.539], [3.226, 9.008, 23.34], [6.734, 7.761, 21.761], [3.228, 7.755, 21.757], [3.226, 10.479, 21.949], [4.968, 4.907, 23.778], [5.026, 1.238, 20.153], [4.936, 6.698, 20.148], [1.474, 7.713, 23.705], [3.044, 1.047, 18.044], [1.4, 5.481, 18.179], [9.787, 3.17, 16.507], [8.484, 7.717, 23.718], [6.723, 5.234, 21.964], [3.288, 6.478, 18.127], [8.472, 1.102, 22.241], [1.473, 6.341, 22.239], [4.744, 4.914, 18.323], [4.967, 2.464, 23.723], [9.786, 7.443, 15.484], [4.979, 7.714, 23.716], [8.473, 4.912, 23.774], [10.223, 5.228, 21.954], [4.565, 8.939, 18.507], [6.729, 9.011, 23.346], [10.22, 3.757, 23.345], [1.475, 10.155, 23.76], [4.926, 4.518, 16.23], [8.386, 7.695, 13.599], [7.215, 3.699, 12.36], [0.83, 10.335, 12.841], [9.015, 4.763, 15.43], [4.977, 3.854, 20.034], [1.808, 4.689, 14.723], [6.338, 5.881, 13.702], [3.782, 9.312, 15.139], [4.834, 4.904, 14.472], [3.169, 3.579, 13.916], [5.412, 0.682, 16.031], [8.933, 9.664, 15.74], [9.457, 5.985, 14.266], [5.199, 10.175, 13.873], [1.556, 1.263, 13.698], [1.99, 9.405, 16.997], [9.152, 8.432, 17.106], [0.534, 8.847, 14.026], [0.718, 5.805, 13.777], [2.141, 7.826, 15.203], [9.297, 10.139, 13.215], [6.023, 8.476, 14.307]]}, "run_times": ["melt and quench of 2 cells with the learned potential PET-MAD, 64 runs (167 atoms): 2,162 to 5,588 s each on 4 vCPUs (AMD EPYC, Intel Xeon).", "r²SCAN relaxation in VASP, 128 runs (167 atoms): 905 to 18,581 s each on 16 vCPUs (AMD EPYC, Intel Xeon).", "HSE06 single point in VASP, 4 runs (167 atoms): 1,545 to 2,309 s each on 16 vCPUs (AMD EPYC)."]}